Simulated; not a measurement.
{"formula": "Al3BC3", "space_group": "P6_3cm", "property": "band gap", "method": {"name": "HSE06, without phonons or spin–orbit coupling, but for the values that name the coupling", "program": "dft", "known_error": "In our tests on 150 semiconductors to which it gave 1 to 4 eV, HSE06 missed the measured gap by 0.3 eV on average, and was up to about 1 eV too narrow in ionic ones."}, "notes": ["HSE06's band edges were sought on its k-mesh, at points where the ground state's bands lie at or near their edges, and where its own levels pointed to a narrower gap. So a place that symmetry doesn't fix is usually taken from those bands, and is only rough.", "Coordinates of k are in the reciprocal axes of the conventional cell."], "values": {"band_gap_eV": 2.58, "gap_type": "indirect", "valence_top_at": "Γ", "conduction_bottom_at": "M", "least_direct_gap_eV": 3.12, "least_direct_gap_at": "near k = (0.29, 0.1, 0)", "band_gap_with_spin_orbit_eV": 2.58}, "structure": {"cell": {"a": 5.901, "c": 15.854}, "sites": [["Al", "2a", 0, 0, 0], ["Al", "4b", "1/3", "2/3", 0.0288], ["Al", "6c", 0.3201, 0, 0.1442], ["Al", "6c", 0.3474, 0, 0.8894], ["B", "2a", 0, 0, 0.2767], ["B", "4b", "1/3", "2/3", 0.2608], ["C", "2a", 0, 0, 0.186], ["C", "2a", 0, 0, 0.3665], ["C", "4b", "1/3", "2/3", 0.1702], ["C", "4b", "1/3", "2/3", 0.3512], ["C", "6c", 0.3331, 0, 0.0169]], "relaxed_in": "r²SCAN", "starting_structure": "a calculated one from the Alexandria database"}, "ground_state": {"method": "r²SCAN", "program": "dft", "energy_above_hull_meV_per_atom": 0, "band_gap_eV": 2.09, "magnetic_order": "none"}, "notes_on_the_results": {"notes": ["Spin–orbit coupling doesn't change the gap in r²SCAN on this structure, and so is taken not to change HSE06's."]}, "run_times": {"this_property": ["HSE06 single point with band energies (42 atoms, 32 k-points, bands at 2 k-points): 53 s on 16 vCPUs (AMD EPYC).", "r²SCAN+SOC single point with band energies (42 atoms, 32 k-points, with a search for the band edges over many further k-points): 70 s on 16 vCPUs (AMD EPYC).", "Together these used 33 vCPU-minutes.", "Of these, the runs added for a study of the band edges with spin–orbit coupling (methods run: r²SCAN+SOC) used 19 vCPU-minutes.", "A calculation may also rest on runs that weren't added for it."]}}